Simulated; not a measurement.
{"formula": "Sr4Cu2O7", "space_group": "P2_1/c", "property": "Seebeck coefficient against doping and temperature", "of": {"carriers": "holes"}, "method": {"name": "Boltzmann equation at a constant relaxation time, on r²SCAN's bands with spin–orbit coupling", "program": "The DFT code and BoltzTraP2 26.3.1", "known_error": "In our only tests with gaps over 1 eV in r²SCAN, on three oxides and TiCoSb, whose gaps reach 2.2 eV, it fell short of all 14 measured coefficients, typically by a third. Our checks add no k-points between the lines that a note describes, so a value can occasionally be off by several times what they show, above all where many bands cross near an edge, as in a supercell."}, "notes": ["Each mass is that of one parabolic band with as many holes and the same conductivity or Seebeck coefficient. Those are of the holes alone, and count the undoped crystal's own among them.", "The values without an axis are for grains of all orientations side by side. In so low a symmetry the axes are the conductivity's principal ones, which are found anew at each doping and temperature.", "While one sign of carrier conducts, the coefficient depends on how the relaxation time changes with energy, and not on its length. The second set of values has scattering in proportion to the density of states, which in doped crystals missed measurements by more, nearly always falling short, and sometimes had the wrong sign.", "Doping only moves the Fermi level in the static crystal's bands, which is crude at 10²¹ per cm³. Phonon drag and polarons are left out, and whether the crystal can be so doped or so heated isn't calculated.", "The remaining notes are on the crystal's structure and ground state.", "In our tests on oxides and fluorides of Cu or Ag that is beyond divalent, the gap in r²SCAN was typically 45 to 65% narrower than HSE06's, which may itself be too wide."], "caution": "Some of these results are doubtful; see the notes after them.", "structure": {"cell": {"a": 6.711, "b": 5.449, "c": 10.74, "beta": 113.7}, "sites": [["Sr", "4e", 0.2876, 0.2247, 0.2051], ["Sr", "4e", 0.2876, 0.7339, 0.4397], ["Cu", "4e", 0.0006, 0.2437, 0.3831], ["O", "2a", 0, 0, 0], ["O", "4e", 0.0007, 0.5066, 0.7749], ["O", "4e", 0.3081, 0.7277, 0.1892], ["O", "4e", 0.3092, 0.2361, 0.4646]], "relaxed_in": "r²SCAN", "starting_structure": "a calculated one from the Materials Project"}, "values": {"net_doping_per_cm3": [1e+18, 1e+19, 1e+20, 1e+21], "seebeck_coefficient_microvolt_per_K": {"300 K": [608, 411, 224, 88], "600 K": [740, 544, 348, 167], "900 K": [146, 557, 416, 225]}, "seebeck_coefficient_with_scattering_by_density_of_states_microvolt_per_K": {"300 K": [541, 344, 155, -5], "600 K": [664, 466, 269, 80], "900 K": [336, 506, 334, 138]}, "seebeck_coefficient_by_axis_microvolt_per_K": {"best conducting": {"300 K": [608, 411, 224, 84], "600 K": [731, 534, 338, 153], "900 K": [163, 544, 398, 206]}, "second": {"300 K": [600, 402, 215, 78], "600 K": [740, 543, 347, 171], "900 K": [null, 583, 426, 238]}, "third": {"300 K": [659, 462, 280, 161], "600 K": [805, 612, 415, 230], "900 K": [null, 546, 470, 277]}}, "conductivity_over_relaxation_time_1e18_per_ohm_m_s": {"300 K": [0.015, 0.15, 1.3, 7.2], "600 K": [0.0054, 0.054, 0.52, 4.0], "900 K": [0.012, 0.032, 0.29, 2.6]}, "conductivity_over_relaxation_time_by_axis_1e18_per_ohm_m_s": {"best conducting": {"300 K": [0.027, 0.27, 2.5, 13], "600 K": [0.0096, 0.096, 0.92, 6.9], "900 K": [0.02, 0.053, 0.49, 4.2]}, "second": {"300 K": [0.015, 0.15, 1.4, 6.7], "600 K": [0.0052, 0.052, 0.5, 3.8], "900 K": [0.011, 0.031, 0.29, 2.5]}, "third": {"300 K": [0.0022, 0.022, 0.22, 1.8], "600 K": [0.0014, 0.014, 0.14, 1.2], "900 K": [0.0063, 0.011, 0.1, 0.96]}}, "undoped_seebeck_coefficient_microvolt_per_K": {"600 K": null, "900 K": null}, "undoped_seebeck_coefficient_with_scattering_by_density_of_states_microvolt_per_K": {"600 K": 457, "900 K": 216}, "undoped_seebeck_coefficient_by_axis_microvolt_per_K": {"best conducting": {"600 K": null, "900 K": -1}, "second": {"600 K": null, "900 K": null}, "third": {"600 K": -507, "900 K": -270}}, "undoped_conductivity_over_relaxation_time_1e18_per_ohm_m_s": {"600 K": 0.00028, "900 K": 0.012}, "undoped_conductivity_over_relaxation_time_by_axis_1e18_per_ohm_m_s": {"best conducting": {"600 K": 0.00046, "900 K": 0.019}, "second": {"600 K": 0.00023, "900 K": 0.0099}, "third": {"600 K": 0.00015, "900 K": 0.0069}}, "undoped_carriers_of_each_sign_per_cm3": {"600 K": 2.6e+16, "900 K": 1.9e+18}, "fermi_level_below_the_valence_band_top_eV": {"300 K": [-0.12, -0.06, 0.0, 0.08], "600 K": [-0.34, -0.22, -0.1, 0.03], "900 K": [-0.51, -0.4, -0.23, -0.04]}, "conductivity_mass_in_electron_masses": {"300 K": [1.9, 1.9, 2.1, 3.9], "600 K": [5.2, 5.2, 5.4, 7.1], "900 K": [9.5, 9.5, 9.6, 11]}, "seebeck_mass_in_electron_masses": {"300 K": [2.4, 2.4, 2.5, 3.1], "600 K": [3.4, 3.4, 3.5, 3.6], "900 K": [3.9, 3.9, 3.9, 4.0]}, "highest_power_factor_over_relaxation_time_1e10_W_per_m_K2_s": {"300 K": 7.5, "600 K": 11, "900 K": 13}, "doping_at_that_power_factor_per_cm3": {"300 K": 3e+20, "600 K": 8e+20, "900 K": 1e+21}, "seebeck_coefficient_at_that_power_factor_microvolt_per_K": {"300 K": 160, "600 K": 186, "900 K": 225}, "gap_of_these_bands_eV": 1.08}, "ground_state": {"method": "r²SCAN", "program": "dft", "energy_above_hull_meV_per_atom": 0, "magnetic_order": "none"}, "notes_on_the_results": {"notes": ["The undoped crystal's own electrons and holes change the coefficient by 10 μV/K or more up to 10¹⁹ per cm³ at 900 K, and the second set's often at heavier doping and lower temperature too. Those values hang on the gap, and on giving electrons and holes the same relaxation time. r²SCAN usually makes a gap too narrow.", "The bands have a gap of 1.08 eV, against a gap of 1.09 eV without spin–orbit coupling.", "Within 0.3 eV of their top, the valence bands have maxima at Γ (one valley), at a point near k = (0.5, 0.36, 0) (one valley, 0.11 eV lower), at the zone-boundary point k = (0, 0.5, 0) (one valley, 0.13 eV lower), at Γ (one valley, 0.17 eV lower) and further off at other points. Here k is in the reciprocal axes of the conventional cell. Valleys with a barrier of under 15 meV between them count as one. Where two bands cross, the interpolation can make the crossing look like a valley.", "The sums count the calculated bands' states within 1.2 eV of the band edges, with BoltzTraP2's limit on the Fermi function's argument (fd._FD_XMAX) set to 60. For the second set, our script finds the mean squared velocity at each energy in bins of 0.005 meV, on up to eight randomly shifted k-meshes.", "BoltzTraP2 interpolated the bands from 1,790 k-points that symmetry leaves distinct, and misses further points near the edges by about 1 meV. The crystal's lattice planes lie up to 9.8 Å apart, so each k-point near a band edge was put on a line of 16 across the zone, at right angles to those planes. As a check, the sums were repeated with lines of half as many, and with a Fourier series that is smoother from one line to the next, each time with other random shifts. That changes the given tables of Seebeck coefficients and conductivities by 4% or less, with a coefficient's size taken as at least 86 μV/K and at most 500. Any that it changes by over 5%, or doesn't give, is null, as is an axis's coefficient wherever its conductivity is. So is any mass or power factor that rests on one, or itself changes by over 10%, or whose best doping isn't settled.", "The undoped values hang on the gap, and the coefficient above all on the assumption that electrons and holes have the same relaxation time. At 600 K they hold only for a perfect crystal, since a real one's defects can outnumber so few carriers. At 300 K so few carriers cross the gap that they aren't given.", "The highest power factor is sought among the dopings of 10¹⁷ to 10²¹ per cm³ that give the coefficient the carriers' own sign, and leave the Fermi level within 0.5 eV of the gap. At 900 K it is still rising at one of those limits."]}, "run_times": {"this_property": ["r²SCAN+SOC single point with band energies, 3 runs (26 atoms, 36 k-points): from 36 s (bands at 17 k-points) to 95 s (bands at 139 k-points) on 16 vCPUs (AMD EPYC), summing to 2.9 min.", "r²SCAN+SOC single point with band energies, 10 runs (26 atoms, 36 k-points): from 2.7 min to 8.9 min (both of those: bands at 164 k-points) on 16 vCPUs (Intel Xeon), summing to 52 min.", "BoltzTraP2, band interpolation and Boltzmann transport, 3 runs (26 atoms, 28 bands): from 21 s (902 irreducible k-points) to 37 s (1,790 irreducible k-points) on 4 vCPUs, summing to 92 s.", "BoltzTraP2, band interpolation and search for valleys (26 atoms, 28 bands, 155 irreducible k-points): 3 s on 4 vCPUs (Intel Xeon).", "Together these used 15 vCPU-hours."]}}